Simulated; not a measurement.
{"formula": "LiNbCl6", "space_group": "R-3", "property": "point defect", "of": {"defect": "S on Cl's site"}, "method": {"name": "r²SCAN+rVV10 supercell at one k-point, searched from several starting structures in PBEsol, corrected for its size, and set against HSE06's band edges", "program": "VASP 6.6.1, with our DFT code for the band edges and the permittivity, and pydefect 0.10.1 for the correction", "known_error": "Twenty-four acceptors' levels were 0.26 eV from measured ones on average, and mostly too deep; formation energies were 0.5 eV off for Schottky and Frenkel pairs, nearly all in halides, and a like calculation of neutral oxygen vacancies was 0.8 eV off."}, "notes": ["Charges from +3 to −1 were calculated, in a supercell of 48 atoms whose images lie 10.9 Å apart. There, at one mean-value k-point, away from Γ, VASP relaxed 18 defect structures with PBEsol, and then, with r²SCAN+rVV10, the best at each charge that the defect held. A relaxation stops, often at its first step in the second functional, once it is predicted to gain under 4 meV more in the first or 8 meV in the second, and that gain is counted. One that runs out of steps may have up to 50 meV left. The size correction (after Kumagai and Oba) uses a static permittivity of 13.7 to 18.7 by axis.", "Only the nearest neighbours are listed, so longer bonds may be left out.", "The remaining notes are on the crystal's structure and ground state.", "The gap of a halide in r²SCAN+rVV10 is typically 25 to 35% too narrow, by our tests."], "caution": "Some of these results are doubtful; see the notes after them.", "values": {"stable_charges": null, "transition_levels": null, "formation_energy_with_fermi_level_at_valence_band_top_eV": null, "formation_energy_with_fermi_level_in_mid_gap_eV": null}, "structure": {"cell": {"a": 6.137, "c": 16.871}, "sites": [["Li", "3a", 0, 0, 0], ["Nb", "3b", 0, 0, 0.5], ["Cl", "18f", 0, 0.3153, 0.5805]], "relaxed_in": "r²SCAN+rVV10", "starting_structure": "a calculated one from the Alexandria database"}, "ground_state": {"method": "r²SCAN+rVV10", "program": "our DFT code", "energy_above_hull_meV_per_atom": 21, "magnetic_order": "none"}, "notes_on_the_results": {"notes": ["The band edges are HSE06's, by our DFT code, 3.1 eV apart. Aligned by the mean electrostatic potential, HSE06's valence-band top lies 0.51 eV below r²SCAN+rVV10's, and its conduction-band bottom 0.28 eV above r²SCAN+rVV10's, whose gap is 2.33 eV with the supercell's settings. Unless it is said below, a deep level stays put while those edges move, so its depth changes by that edge's shift.", "The defect's levels aren't settled, since at a charge of +3 the whole cell rearranged. Started from the same rearrangement, the perfect supercell falls by 0.25 eV in PBEsol, so at the search's rough settings the crystal itself isn't stable.", "The study goes on without counting those runs of the defect, so none of the numbers below is settled. As the Fermi level rises through the gap, the defect's charge goes from +3 to +1, then −1. (+3/+1) lies 1.10 eV above the valence-band top and 2.03 eV below the conduction-band bottom. It takes more than one electron at once (negative U), and there the charge +2 lies 0.17 eV higher. (+1/−1) lies 1.81 eV above the valence-band top and 1.32 eV below the conduction-band bottom. It takes more than one electron at once (negative U), and there the charge 0 lies 0.10 eV higher.", "At a charge of −1, it has 1 Nb at 2.17 Å and 1 Li at 2.52 Å, where Cl had 1 Nb at 2.36 Å and 1 Li at 2.56 Å. At a charge of +1, it has 1 Cl at 2.09 Å, 1 Nb at 2.50 Å and 1 Li at 2.70 Å, where Cl had 1 Nb at 2.36 Å and 1 Li at 2.56 Å, and lies 0.7 Å off the site, and one Cl atom has moved 1.1 Å towards the defect's site. At a charge of +3, it has 2 Cl at 2.08 Å, where Cl had 1 Nb at 2.36 Å and 1 Li at 2.56 Å (of which 1 Li is now 4.28 Å away and 1 Nb is now 2.57 Å away), and lies 1.6 Å off the site, and one Cl atom has moved 2.5 Å towards the defect's site.", "Formation energy, not settled: 1.36 eV with the Fermi level in mid-gap (−2.40 eV at the valence-band top and 0.29 eV at the conduction-band bottom), under the conditions of growth that favour the defect most, with chemical potentials, counted from the elements at 0 K, of −0.27 eV for S and −1.20 eV for Cl, in equilibrium with Cl₂ gas at 1000 K and 1 bar, solid NbCl₅ from the Materials Project and solid NbS₂Cl₂ from the Materials Project. Where the energy is below zero, the defect would form until it had moved the Fermi level. These energies put the crystal 21 meV per atom above its competing phases of other formulas, which is within the functional's error, so it is taken as level with them, which narrows the chemical potentials' range or fixes them.", "At a charge of −1 the defect can capture a hole from the valence-band top, which frees 1.71 eV. Its luminescence isn't settled, since its levels aren't, so these numbers are only for information. The atoms then move, by 3.5 amu^½ Å in mass-weighted distance, and give 0.87 eV to phonons, so the emission peaks at 0.84 eV. Of that relaxation, 0.31 eV is the correction for the cell's size, mostly for the ions' polarisation beyond it. The motion and its forces are only those within the cell. By the forces that set off that motion, the phonons' mean energy is 31 meV, and so the Huang–Rhys factor is 28. That makes the band 0.39 eV wide at half its height in the cold, and 0.53 eV at 300 K. The two states' parabolas cross 0.20 eV up, which is the classical barrier to capture without light. Any error in HSE06's gap passes into these energies. This capture is at the level (0/−1), 1.71 eV above the valence-band top and 1.42 eV below the conduction-band bottom. That isn't among the levels above, since the state at a charge of 0 misses being stable by 0.10 eV where it comes nearest. In that state, with one unpaired electron and 67% of the atoms' spin on one S, it has 1 Nb at 2.38 Å and 1 Li at 2.68 Å, where Cl had 1 Nb at 2.36 Å and 1 Li at 2.56 Å.", "At a charge of +3 at least one starting structure didn't settle, or rearranged the whole cell, and is left out.", "These further numbers aren't settled. Another state at a charge of +3 isn't counted, since the whole cell rearranged. If it is counted, then by r²SCAN+rVV10's own states, at +3, +2, +1, 0 and −1, (+3/−1) lies 1.24 eV below the conduction-band bottom. A rearranged cell's energy may include the 0.25 eV that the perfect supercell gains too. The formation energy in mid-gap is then 0.54 eV, under the conditions of growth that favour the defect most."]}, "run_times": {"this_property": ["Our DFT code, r²SCAN single point, 2 runs (8 atoms): 3 s (4×4×4 k-mesh) and 5 s (6×6×6 k-mesh) on 4 vCPUs (Intel Xeon).", "Our DFT code, r²SCAN single point with band energies, 4 runs (8 atoms): from 4 s (4×4×4 k-mesh, bands at 26 k-points) to 5 s (4×4×4 k-mesh, bands at 30 k-points) on 4 vCPUs (Intel Xeon), summing to 18 s.", "Our DFT code, HSE06 single point with band energies (8 atoms, 4×4×4 k-mesh, bands at 3 k-points): 22 s on 16 vCPUs (AMD EPYC).", "Our DFT code, r²SCAN DFPT Γ-point phonons, permittivity and Born charges with their ground state (8 atoms, 98 k-points, further k-points of its own for the field's response): 18 s on 16 vCPUs (AMD EPYC).", "pydefect, finite-size charge corrections, 22 runs: 2 to 3 s each on 4 vCPUs (AMD EPYC), summing to 47 s.", "Its runs, timed or not, include those on the perfect crystal, and any on an element, but not those behind its hull of competing phases."]}}